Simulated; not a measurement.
{"formula": "GeIrSe", "space_group": "P2_1", "property": "effective masses", "method": {"name": "r²SCAN without spin–orbit coupling or phonons, as the bare bands' conductivity masses, averaged over each edge's carriers at 300 K", "program": "The DFT code and BoltzTraP2 26.3.1", "known_error": "In our tests against HSE06 with spin–orbit coupling, r²SCAN's mean masses were 8% off for the electrons of 12 semiconductors and 13% off for the holes of nine, which were mostly too light."}, "notes": ["A carrier's mass is the harmonic mean over directions.", "The distance to the next band is the least at one k-point, among the states within 0.1 eV of the edge.", "Spin–orbit coupling on its heavy atoms can change the masses markedly.", "Coordinates of k are in the reciprocal axes of the conventional cell.", "The remaining notes are on the crystal's structure and ground state.", "With spin–orbit coupling a gap in r²SCAN is usually too narrow, so it needn't be nearer the real one than the gap without."], "structure": {"cell": {"a": 6.167, "b": 6.13, "c": 6.267, "beta": 113.92}, "sites": [["Ge", "2a", 0.1481, 0, 0.1285], ["Ge", "2a", 0.345, 0.494, 0.4279], ["Ir", "2a", 0.2708, 0.139, 0.5432], ["Ir", "2a", 0.2771, 0.64, 0.0442], ["Se", "2a", 0.1539, 0.7529, 0.6243], ["Se", "2a", 0.3368, 0.2591, 0.9382]], "relaxed_in": "r²SCAN", "starting_structure": "a calculated one from the Alexandria database"}, "values": {"electron_mass_mₑ": 1.7, "electron_masses_by_direction_mₑ": {"at 2° from c": 0.94, "at 2° from the normal to the bc plane": 2.0, "along b": 4.3}, "electron_density_of_states_mass_mₑ": 2.3, "effective_density_of_conduction_states_at_300_K_per_cm3": 9e+19, "conduction_bottom_at": "zone-boundary point k = (0, 0, 0.5)", "distance_to_the_next_conduction_band_eV": 0.05, "hole_mass_mₑ": 0.65, "hole_masses_by_direction_mₑ": {"along b": 0.56, "at 12° from a": 0.6, "at 12° from the normal to the ab plane": 0.83}, "hole_density_of_states_mass_mₑ": 2.1, "effective_density_of_valence_states_at_300_K_per_cm3": 7.9e+19, "valence_top_at": "near k = (0.42, 0, 0.08)", "distance_to_the_next_valence_band_eV": 0.0}, "ground_state": {"method": "r²SCAN", "program": "dft", "energy_above_hull_meV_per_atom": 43, "magnetic_order": "none"}, "notes_on_the_results": {"notes": ["The remaining notes are on the crystal's structure and ground state.", "The crystal lies 43 meV per atom above another structure of this formula, one built by analogy with a form of IrGeAs, in space group P2_1/c.", "At its size, the gap in r²SCAN is typically 20 to 40% too narrow, by our tests, and can be under half the real one."]}, "run_times": {"this_property": ["r²SCAN single point with band energies, 5 runs (12 atoms, 48 k-points): from 15 s (bands at 75 k-points) to 30 s (bands at 320 k-points) on 16 vCPUs (AMD EPYC), summing to 2.1 min.", "r²SCAN single point with band energies, 2 runs (12 atoms, 48 k-points): 18 s (bands at 1 k-point) and 26 s (bands at 33 k-points) on 4 vCPUs (AMD EPYC).", "BoltzTraP2, band interpolation and Boltzmann transport (12 atoms, 4 bands, 620 irreducible k-points): 29 s on 4 vCPUs (Intel Xeon).", "Together these used 38 vCPU-minutes."]}}